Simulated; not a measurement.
{"formula": "Cs2BaCdBr6", "space_group": "P2_1/c", "property": "Bader charges", "method": {"name": "r²SCAN+rVV10, with Bader's analysis of the density", "program": "our DFT code", "known_error": "In our tests on over 100 crystals, our DFT code's and VASP's mean charges of an element differed by 0.01 e in the median, and by about 0.3 e at most, in perchlorates, where our DFT code's match a calculation with all the electrons."}, "notes": ["A Bader charge is not an oxidation state: in a salt it's usually smaller, and in an alloy it also counts how the atoms share the space.", "Our own script averages the atoms' charges, and gives any maximum of the density on a bond between two like atoms of a non-metal or metalloid to those atoms.", "The remaining notes are on the crystal's structure and ground state.", "The gap of a halide in r²SCAN+rVV10 is typically 25 to 35% too narrow, by our tests."], "structure": {"cell": {"a": 8.001, "b": 8.276, "c": 14.067, "beta": 124.2}, "sites": [["Cs", "4e", 0.2696, 0.0593, 0.7518], ["Ba", "2a", 0, 0, 0], ["Cd", "2d", 0.5, 0, 0.5], ["Br", "4e", 0.2011, 0.0054, 0.2667], ["Br", "4e", 0.249, 0.6845, 0.0337], ["Br", "4e", 0.3523, 0.2181, 0.0342]], "relaxed_in": "r²SCAN+rVV10", "starting_structure": "a calculated one from the Alexandria database"}, "values": {"mean_charges_e": {"Cs": 0.86, "Ba": 1.54, "Cd": 1.12, "Br": -0.73}, "mean_basin_volumes_Å3": {"Cs": 40.7, "Ba": 27.4, "Cd": 16.8, "Br": 42.7}}, "ground_state": {"method": "r²SCAN+rVV10", "program": "our DFT code", "energy_above_hull_meV_per_atom": 51, "magnetic_order": "none"}, "run_times": {"this_property": ["Our DFT code, r²SCAN+rVV10 single point with Bader charges (20 atoms, 60 k-points): 30 s on 16 vCPUs (Intel Xeon)."]}}